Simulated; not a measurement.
{"formula": "CsCaBi", "space_group": "P4/nmm", "property": "effective masses", "method": {"name": "r²SCAN+rVV10 without spin–orbit coupling or phonons, as the bare bands' conductivity masses, averaged over each edge's carriers at 300 K", "program": "The DFT code and BoltzTraP2 26.3.1"}, "notes": ["A carrier's mass is the harmonic mean over directions.", "The distance to the next band is the least at one k-point, among the states within 0.1 eV of the edge.", "Spin–orbit coupling on its heavy atoms can change the masses markedly.", "Coordinates of k are in the reciprocal axes of the conventional cell.", "The remaining notes are on the crystal's structure and ground state.", "Without spin–orbit coupling, the gap in r²SCAN+rVV10 of a compound of Pb, Bi or Po can be far wider than the real one, as it is in PbTe and Bi₂Te₃.", "With spin–orbit coupling a gap in r²SCAN+rVV10 is usually too narrow, so it needn't be nearer the real one than the gap without."], "caution": "Some of these results are doubtful; see the notes after them.", "structure": {"origin_choice": 2, "cell": {"a": 5.478, "c": 8.882}, "sites": [["Cs", "2c", 0.25, 0.25, 0.3652], ["Ca", "2a", 0.75, 0.25, 0], ["Bi", "2c", 0.25, 0.25, 0.809]], "relaxed_in": "r²SCAN+rVV10", "starting_structure": "a calculated one, made by putting other elements into a structure from the Materials Project or the Crystallography Open Database and relaxing it with the learned potential PET-OMat"}, "values": {"electron_mass_mₑ": 0.2, "electron_masses_by_direction_mₑ": {"in the ab plane": 0.19, "along c": 0.22}, "electron_density_of_states_mass_mₑ": 0.19, "effective_density_of_conduction_states_at_300_K_per_cm3": 2.1e+18, "conduction_bottom_at": "Γ", "distance_to_the_next_conduction_band_eV": 0.35, "hole_mass_mₑ": 3.0, "hole_masses_by_direction_mₑ": {"in the ab plane": 2.4, "along c": 5.7}, "hole_density_of_states_mass_mₑ": 7.8, "effective_density_of_valence_states_at_300_K_per_cm3": 5.4e+20, "valence_top_at": "near k = (0.21, 0.21, 0)", "distance_to_the_next_valence_band_eV": 0.0}, "ground_state": {"method": "r²SCAN+rVV10", "program": "dft", "energy_above_hull_meV_per_atom": 0, "magnetic_order": "none"}, "notes_on_the_results": {"on_the_method": {"known_error": "We have no test on bands as narrow as its holes', whose masses depend strongly on the functional, and whose real carriers often hop as small polarons."}}, "run_times": {"this_property": ["r²SCAN+rVV10 single point with band energies, 2 runs (6 atoms, 36 k-points): 5 s (bands at 1 k-point) and 10 s (bands at 30 k-points) on 4 vCPUs (Intel Xeon).", "r²SCAN+rVV10 single point with band energies, 5 runs (6 atoms, 36 k-points): from 5 s (bands at 248 k-points) to 15 s (bands at 320 k-points) on 16 vCPUs (Intel Xeon), summing to 46 s.", "BoltzTraP2, band interpolation and Boltzmann transport (6 atoms, 7 bands, 657 irreducible k-points): 11 s on 4 vCPUs (AMD EPYC).", "Together these used 14 vCPU-minutes."]}}